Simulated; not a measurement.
{"formula": "AgAl(SO4)2", "space_group": "C2/m", "property": "electric field gradients and quadrupole couplings", "method": {"name": "r²SCAN", "program": "dft", "known_error": "In our tests on 74 crystals, 83 quadrupole couplings of various elements lay typically 10% from the measured ones, and within 25% four times in five, though small ones can be far off."}, "notes": ["The gradients are for atoms at rest. Vzz is the tensor's principal value of largest size. A coupling is the size of eQVzz/h, for the isotope's tabulated quadrupole moment Q (Stone, IAEA, INDC(NDS)-0833, 2021). A site's number counts its element's sites in the structure's order.", "The remaining notes are on the crystal's structure and ground state.", "r²SCAN puts Cu's and Ag's filled d levels too high, so such a compound's gap is typically 0.8 to 1.5 eV too narrow, and can close."], "caution": "Some of these results are doubtful; see the notes after them.", "structure": {"cell": {"a": 7.917, "b": 5.048, "c": 7.249, "beta": 88.93}, "sites": [["Ag", "2a", 0, 0, 0], ["Al", "2c", 0, 0, 0.5], ["S", "4i", 0.3564, 0, 0.29], ["O", "4i", 0.2275, 0, 0.4394], ["O", "4i", 0.2888, 0, 0.1065], ["O", "8j", 0.0347, 0.2613, 0.6851]], "relaxed_in": "r²SCAN", "starting_structure": "a calculated one, made by putting other elements into a structure from the Materials Project or the Crystallography Open Database and relaxing it with the learned potential PET-OMat"}, "values": {"sites": {"Ag": {"Vzz_1e21_V_per_m2": -5.91, "asymmetry": 0.67}, "Al": {"Vzz_1e21_V_per_m2": 0.65, "asymmetry": 0.99, "isotope": "27Al", "quadrupole_coupling_size_MHz": 2.29, "highest_NQR_line_MHz": 0.608}, "S": {"Vzz_1e21_V_per_m2": -3.23, "asymmetry": 0.31, "isotope": "33S", "quadrupole_coupling_size_MHz": 5.41, "highest_NQR_line_MHz": 2.75}, "O1": {"Vzz_1e21_V_per_m2": 15.2, "asymmetry": 0.17, "isotope": "17O", "quadrupole_coupling_size_MHz": 9.38, "highest_NQR_line_MHz": 2.8}, "O2": {"Vzz_1e21_V_per_m2": 13.0, "asymmetry": 0.2, "isotope": "17O", "quadrupole_coupling_size_MHz": 8.07, "highest_NQR_line_MHz": 2.4}, "O3": {"Vzz_1e21_V_per_m2": 14.8, "asymmetry": 0.21, "isotope": "17O", "quadrupole_coupling_size_MHz": 9.14, "highest_NQR_line_MHz": 2.72}}}, "ground_state": {"method": "r²SCAN", "program": "dft", "energy_above_hull_meV_per_atom": 5, "magnetic_order": "none"}, "notes_on_the_results": {"notes": ["By Löwdin's projections, Al's p orbital along the axis of Vzz holds 0.42 electrons, and the two across it 0.41 each on average. These counts move charge from anions to cations, so they compare only between sites with like neighbours, and to about 0.03 electron. In our tests an imbalance of under 0.2 electron followed the gradient poorly.", "Where the asymmetry is near 1, Vzz's sign and axis say little."]}, "run_times": {"this_property": ["r²SCAN single point with electric field gradients (12 atoms, 288 k-points): 18 s on 4 vCPUs (AMD EPYC).", "r²SCAN single point (12 atoms, 288 k-points): 17 s on 4 vCPUs (AMD EPYC).", "Together these used 2.3 vCPU-minutes."]}}